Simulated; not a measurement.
{"formula": "Hg(AsF6)F", "space_group": "P2_1/c", "property": "band gap under pressure", "method": {"name": "r²SCAN+rVV10, from cells of slightly less and more volume with the shape and atoms relaxed, at 0 K", "program": "dft", "known_error": "In our tests of r²SCAN on nine mostly stiff crystals without moments, the gap's dE/d ln V was on average 1.0 eV from the measured one and its dE/dP 7 meV per GPa, though a soft crystal's error per GPa can be many times that."}, "notes": ["Its molecules, chains or layers are only weakly bound to one another, so the modulus, and any slope per GPa, is rough.", "The slopes leave out spin–orbit coupling, which can change them.", "The remaining notes are on the crystal's structure and ground state.", "The gap of a halide in r²SCAN+rVV10 is typically 25 to 35% too narrow, by our tests.", "With spin–orbit coupling a gap in r²SCAN+rVV10 is usually too narrow, so it needn't be nearer the real one than the gap without."], "caution": "Some of these results are doubtful; see the notes after them.", "structure": {"cell": {"a": 7.121, "b": 9.446, "c": 7.824, "beta": 107.1}, "sites": [["Hg", "4e", 0.1972, 0.2503, 0.4087], ["As", "4e", 0.3232, 0.5691, 0.6989], ["F", "4e", 0.1521, -0.002, 0.3004], ["F", "4e", 0.1926, 0.7269, 0.6615], ["F", "4e", 0.1457, 0.1804, 0.6437], ["F", "4e", 0.1795, -0.0087, -0.0104], ["F", "4e", 0.4695, 0.6285, 0.9033], ["F", "4e", 0.4372, 0.0956, 0.2325], ["F", "4e", 0.4909, 0.6325, 0.5958]], "relaxed_in": "r²SCAN+rVV10", "starting_structure": "a measured one from the Crystallography Open Database"}, "values": {"gap_slope_with_pressure_meV_per_GPa": -10.0, "gap_slope_with_log_volume_eV": 0.12, "least_direct_gap_slope_with_log_volume_eV": -0.27, "hydrostatic_bulk_modulus_GPa": 12.4}, "ground_state": {"method": "r²SCAN+rVV10", "program": "dft", "energy_above_hull_meV_per_atom": 0, "band_gap_eV": 3.22, "band_gap_with_spin_orbit_eV": 3.03, "magnetic_order": "none"}, "notes_on_the_results": {"notes": ["With 2% less and more volume (steps of 0.02 in ln V), and the shape and atoms relaxed, the pressure changes by +0.25 and −0.24 GPa, which is a bulk modulus of 12.4 GPa. Each 1% of volume changes a by −0.07%, b by 0.76% and c by 0.12%, and the angles too.", "The r²SCAN+rVV10 gap changes by −4 meV when squeezed and by +1 meV when stretched, so dE/d ln V is 0.12 eV and dE/dP is −10.0 meV per GPa. The two sides differ, so that slope is rough.", "The least direct gap changes by +4 meV when squeezed and by −7 meV when stretched, so its dE/d ln V is −0.27 eV and its dE/dP is 21.5 meV per GPa.", "A slope of under 1 eV in the volume is within the method's error, so even its sign is unsure.", "The remaining notes are on the crystal's structure and ground state.", "Its volume ends 6% smaller than in the measured structure from which it began. The calculation leaves out thermal and zero-point expansion.", "The ground state's band edges weren't searched for again with spin–orbit coupling, so its gap with that may be too wide."]}, "run_times": {"this_property": ["r²SCAN+rVV10 relaxation in a fixed cell, 7 runs (36 atoms, 72 k-points): from 15 s (1 step) to 2.5 min (6 steps) on 16 vCPUs, summing to 8.8 min.", "r²SCAN+rVV10 single point with band energies, 3 runs (36 atoms, 20 k-points, bands at 30 k-points): 9 to 41 s each on 16 vCPUs, summing to 61 s.", "Together these used 2.6 vCPU-hours."]}}